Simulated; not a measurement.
{"guest": "C", "face": "CoSi₂(111)", "about": "C in place of Co, from the face inwards. That bears on whether it gathers at the face of a growing film of CoSi2, or is buried in it. The face was cut from the crystal with a = 5.35 Å, with Si outermost. ", "method": "Plane-wave PAW DFT in VASP 6.6.1, with its usual datasets at 450 eV. rev-vdW-DF2 made the structures, from the proposals of the learned potential PET-MAD. RPBE, BEEF-vdW and r²SCAN+rVV10 are single points on those, with all lengths scaled to each one's own lattice. The face is an ideal one, in a small cell with no other defect, and energies are electronic unless they say otherwise. The slab is Co16Si32, 10.7 Å thick with its lowest 12 atoms held, in a cell of 0.50 nm² by 24.3 Å. Its k-mesh is 3×3 for structures and 5×5 for energies, which are extrapolated from a Gaussian smearing of 0.2 eV, and have a dipole correction. The slab's runs have no spin, and each state was tested for a magnet from one start in rev-vdW-DF2. Against rev-vdW-DF2's, lengths are +0.7% in RPBE, +0.2% in BEEF-vdW, -0.7% in r²SCAN+rVV10. The guest is counted from CH4 less 2 H2, in the gas, and the atom that it replaces from ferromagnetic solid Co, which needn't be in equilibrium with this compound.", "search": "One Co atom was replaced in each of 2 of its planes. At each site, PET-MAD relaxed 32 starts up to 1.5 Å off the site, and DFT the lowest one or two that stayed within 2.4 Å of it and left the other atoms on theirs. Any structure in which whole planes of the film had slid was set aside, even if lower, since these values are for the unfaulted film. The guest may be lower between the atoms, on top of the face, or where a neighbour has filled the site, none of which is sought here, and nor is any barrier.", "known_errors": ["Our check against measurements, mostly quoted ones, had only lone atoms in pure metals, with no halogen and only two on a lattice site. It added the interstitials' zero-point energies. For the deepest H's energy against the enthalpy of solution in the bulk, in 14 cases (H), rev-vdW-DF2 was off by a mean 0.11 eV (24% of their mean size), and by 21% in the changes between them, which met our mark. The first figure is 42% in RPBE, 52% in BEEF-vdW and 23% in r²SCAN+rVV10. For the face's state against the deepest, beside the enthalpy of segregation, in 15 cases (C, S, Si and H), rev-vdW-DF2 was off by a mean 0.29 eV (23% of their mean size), and by 56% in the changes between them, which missed our mark. The first figure is 25% in RPBE, 25% in BEEF-vdW and 30% in r²SCAN+rVV10. Those on a lattice site were off by 0.70 eV (50%) and 0.75 eV (79%), against measurements that we had marked beforehand as weak.", "In random samples, the differences between a case's states and tops moved by a mean 0.01 eV (1% of their mean size) and at most 0.10 eV, in 174 cases, with two more k-points each way in rev-vdW-DF2. Lone atoms' formation energies then moved by a mean 0.01 eV (1% of their mean size) and at most 0.14 eV, in 171 cases. The Bader charges' grid wasn't tested.", "Our DFT code, a second code with its own datasets, differed on the energies between states and tops by a mean 0.02 eV (1% of their mean size) and at most 0.14 eV, in 122 cases, and in r²SCAN+rVV10 by a mean 0.02 eV (1% of their mean size) and at most 0.15 eV, in 122 cases. It didn't repeat the formation energies.", "On lattice sites, a larger slab moved those differences in rev-vdW-DF2 by a mean 0.11 eV (13% of their mean size) and at most 0.53 eV, in 18 cases, and the formation energies by a mean 0.09 eV (5% of their mean size) and at most 0.59 eV, in 20 cases.", "Between the atoms, a larger slab moved those differences in rev-vdW-DF2 by a mean 0.08 eV (4% of their mean size) and at most 0.37 eV, in 9 cases, and the formation energies by a mean 0.05 eV (4% of their mean size) and at most 0.20 eV, in 9 cases.", "With three times the starts, on the same potential, 1 of 119 states and 1 of 15 tops were new or over 0.05 eV lower."], "sites": [{"site_under_the_outermost_atoms_Å": 0.7, "the_guest_lies": "in the site", "formation_energy_eV": {"rev-vdW-DF2": 3.92, "RPBE": 4.31, "BEEF-vdW": 4.0, "r²SCAN+rVV10": 3.97, "range": "0.39 eV, 10% of their mean size", "signs": "agree"}, "energy_over_that_at_3.8_Å_eV": {"rev-vdW-DF2": -0.28, "RPBE": -0.27, "BEEF-vdW": -0.34, "r²SCAN+rVV10": -0.33, "range": "0.07 eV, 23% of their mean size", "signs": "agree"}, "in_rev-vdW-DF2": {"move_off_the_site_Å": 0.47, "height_over_the_clean_face's_outermost_atoms_Å": -0.84, "nearest_neighbours_Å": {"Si": [1.98, 2.06, 2.06, 2.11]}, "bader_charge_e": -2.13, "largest_move_of_a_film_atom_Å": 0.31, "it_and_its_neighbours_Å": "C 0.00 0.00 -0.84; Si -1.61 0.93 -1.51; Si 0.36 1.87 -0.06; Si -1.43 -1.25 -0.06; Si 0.36 -0.21 -2.90"}}, {"site_under_the_outermost_atoms_Å": 3.8, "the_guest_lies": "in the site", "formation_energy_eV": {"rev-vdW-DF2": 4.2, "RPBE": 4.58, "BEEF-vdW": 4.34, "r²SCAN+rVV10": 4.3, "range": "0.38 eV, 9% of their mean size", "signs": "agree"}, "in_rev-vdW-DF2": {"move_off_the_site_Å": 0.6, "height_over_the_clean_face's_outermost_atoms_Å": -3.57, "nearest_neighbours_Å": {"Si": [1.98, 2.04, 2.08, 2.08]}, "bader_charge_e": -2.18, "largest_move_of_a_film_atom_Å": 0.26, "it_and_its_neighbours_Å": "C 0.00 0.00 -3.57; Si 1.62 -0.94 -2.91; Si -0.36 0.21 -1.57; Si 1.39 1.25 -4.48; Si -0.39 -1.83 -4.48"}}], "run_times": ["rev-vdW-DF2 single points on a crystal at several volumes in VASP, 2 runs (2 to 3 atoms): 390 to 432 s each on 16 vCPUs (AMD EPYC).", "RPBE single points on a crystal at several volumes in VASP, 2 runs (2 to 3 atoms): 37 to 76 s each on 16 vCPUs (AMD EPYC).", "BEEF-vdW single points on a crystal at several volumes in VASP, 2 runs (2 to 3 atoms): 399 to 445 s each on 16 vCPUs (AMD EPYC).", "r²SCAN+rVV10 single points on a crystal at several volumes in VASP, 2 runs (2 to 3 atoms): 148 to 214 s each on 16 vCPUs (AMD EPYC).", "a search with the learned potential PET-MAD, 3 runs (48 atoms): 49 to 89 s each on 16 vCPUs (AMD EPYC).", "rev-vdW-DF2 relaxation of a slab in VASP, with the learned potential PET-MAD choosing the steps, 6 runs (48 atoms): 300 to 1,147 s each on 16 vCPUs (AMD EPYC, Intel Xeon).", "rev-vdW-DF2 single point on a slab in VASP, with Bader's charges by critic2, 5 runs (48 atoms): 352 to 617 s each on 16 vCPUs (AMD EPYC).", "RPBE, BEEF-vdW and r²SCAN+rVV10 single points on a slab in VASP, 3 runs (48 atoms): 1,640 to 2,787 s each on 16 vCPUs (AMD EPYC).", "rev-vdW-DF2 test for spin in VASP, 3 runs (48 atoms): 543 to 823 s each on 16 vCPUs (AMD EPYC, Intel Xeon).", "rev-vdW-DF2 relaxation of a molecule, and its single points in four functionals, in VASP, 2 runs (2 to 5 atoms): 132 to 153 s each on 16 vCPUs (AMD EPYC)."]}